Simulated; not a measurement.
{"formula": "AgAsF6", "space_group": "R-3", "property": "band gap under pressure", "method": {"name": "r²SCAN, from cells of slightly less and more volume with the shape and atoms relaxed, at 0 K", "program": "dft", "known_error": "In our tests of r²SCAN on nine mostly stiff crystals without moments, the gap's dE/d ln V was on average 1.0 eV from the measured one and its dE/dP 7 meV per GPa, though a soft crystal's error per GPa can be many times that."}, "notes": ["The remaining notes are on the crystal's structure and ground state.", "r²SCAN puts Cu's and Ag's filled d levels too high, so such a compound's gap is typically 1 to 2 eV too narrow, and can close."], "caution": "Some of these results are doubtful; see the notes after them.", "structure": {"cell": {"a": 5.17, "c": 14.512}, "sites": [["Ag", "3a", 0, 0, 0], ["As", "3b", 0, 0, 0.5], ["F", "18f", 0.0377, 0.292, 0.4306]], "relaxed_in": "r²SCAN", "starting_structure": "a calculated one from the Alexandria database"}, "values": {"gap_slope_with_pressure_meV_per_GPa": -17.9, "gap_slope_with_log_volume_eV": 0.3, "least_direct_gap_slope_with_log_volume_eV": 0.3, "hydrostatic_bulk_modulus_GPa": 16.7}, "ground_state": {"method": "r²SCAN", "program": "dft", "energy_above_hull_meV_per_atom": 0, "band_gap_eV": 2.9, "magnetic_order": "none"}, "notes_on_the_results": {"notes": ["With 2% less and more volume (steps of 0.02 in ln V), and the shape and atoms relaxed, the pressure changes by +0.37 and −0.30 GPa, which is a bulk modulus of 16.7 GPa. Each 1% of volume changes a by 0.36% and c by 0.28%.", "The r²SCAN gap changes by −6 meV when squeezed and by +6 meV when stretched, so dE/d ln V is 0.30 eV and dE/dP is −17.9 meV per GPa.", "The gap stays direct, so the least direct gap has nearly the same slope.", "A slope of under 1 eV in the volume is within the method's error, so even its sign is unsure."]}, "run_times": {"this_property": ["r²SCAN relaxation in a fixed cell, 7 runs (8 atoms, 7×7×7 k-mesh): from 7 s (1 step) to 11 s (2 steps) on 16 vCPUs (AMD EPYC), summing to 62 s.", "r²SCAN single point with band energies, 3 runs (8 atoms, 98 k-points, bands at 50 k-points): 8 to 12 s each on 4 vCPUs (AMD EPYC), summing to 28 s.", "Together these used 18 vCPU-minutes."]}}